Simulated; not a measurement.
{"material": "amorphous B₀.₆Al₀.₄O₁.₅ on Si", "family": "amorphous insulators on silicon, germanium and other cubic channels", "design": {"channel": "Si", "host": "B", "guest": "Al", "share": 0.4, "nitrogen": 0}, "what": "one periodic stack of amorphous B₀.₆Al₀.₄O₁.₅ and Si(001), with two interfaces", "formula": "Al23B35O103Si88", "method": "A stack is periodic, with two abrupt interfaces on Si(001), and has no native oxide, interlayer, hydrogen or fixed charge. The insulator has just enough extra anions to take the electrons of the faces' cut bonds. The insulator was melted and quenched between the faces by the learned potential PET-MAD, with every mass set to 25 u, under restraints that keep the channel whole, its back bonds free of anions, the anions apart and the film unpolarised. Then r²SCAN relaxed it for up to about eight steps at one k-point, with the channel's inner planes held, and lined up the two sides by the potentials at their atoms. The insulator's edges are medians over 6 cells of the glass alone, which PET-MAD quenched and r²SCAN relaxed. They are from PBE0 with 1/ε∞ of exact exchange, in one snapshot of PET-MAD's zero-point and 300 K vibrations. The channel's edges are HSE06's at r²SCAN's lattice, with the valence edge raised as spin–orbit coupling raises r²SCAN's. The code is our DFT code, but for the channel's lattice and spin–orbit shift and the glass's ε∞, which are VASP's.", "check_against_measurements": {"summary": "This method failed its check, against internal photoemission from one group on 12 channels and photoemission from seven groups on silicon. Between channels, a change in the insulator's conduction edge over the channel's valence edge was 0.68 eV off (root mean square), where 0.5 was allowed and predicting no change gives 0.70. A change of insulator was 0.69 eV off for electrons, against 0.64, and 0.87 for holes, against 0.92. Without silica, both were about twice as far off as predicting no change. Against internal photoemission, the conduction edges of insulators other than silica lay 0.5 eV too low on silicon, on average, and 0.5 eV too high on germanium. Barriers for holes were 0.7 eV too high on average, and Al₂O₃'s and HfO₂'s on silicon 0.9 to 2.3 eV too high. Nine of the alloy channels weren't compared, SiGe among them. The channel's gap, which the barrier for electrons subtracts, is unchecked, as are the density, the permittivity and the bonds.", "properties": {}}, "caveats": ["The potential feels no long-range field, and it sets where the ions near the interface end up, and so the interface's dipole. Melting eight pairs again in r²SCAN moved their mean barriers by up to 0.7 eV, and the standard errors leave that out.", "A stack has a gap if r²SCAN gives it over 0.3 eV at its one k-point. The others are averaged in, and the mean is unsound if they are the majority.", "By our own rule, a cell is partly crystallised if its cations' strongest Bragg peak is over half a perfect crystal's. Glassy ones have 0.15 to 0.4 of it, and some lie between.", "The hybrid's gaps of these glasses can miss those of real films by about 2 eV either way. Silica's is 9.9 eV against a measured 8.9 (Afanas'ev and Stesmans, 2000)."], "this_stack": {"electron_barrier_ev": 1.567, "hole_barrier_ev": 6.136, "r2scan_gap_at_one_k_point_ev": 1.281}, "mean_of_all_stacks": {"electron_barrier_ev": 2.439, "hole_barrier_ev": 5.264, "percent_with_a_gap": 90.0}, "partly_crystallised": false, "strongest_bragg_peak_of_the_cations": 0.161, "mean_atom_of_the_channel_faces": {"bonds_to_insulator_anions": 2.0, "bonds_to_insulator_cations": 0.062, "bonds_along_the_face": 0.0, "share_with_under_four_bonds": 0.0}, "largest_force_left_ev_angstrom": 0.192, "quench_ps": 14.4, "structure_from_learned_potential": {"lattice_angstrom": [[10.88, 0.0, 0.0], [0.0, 10.88, 0.0], [0.0, 0.0, 34.264]], "sites_fractional": [["Si", 0.9928, 0.0018, 0.3883], ["Si", 0.1968, 0.207, 0.3983], ["Si", 0.036, 0.5297, 0.4014], ["Si", 0.2334, 0.7431, 0.3907], ["Si", 0.5178, 0.023, 0.395], ["Si", 0.7111, 0.2401, 0.3956], ["Si", 0.5207, 0.5048, 0.3967], ["Si", 0.7796, 0.8069, 0.406], ["Si", 0.12, 0.3735, 0.3596], ["Si", 0.3629, 0.1236, 0.3595], ["Si", 0.1183, 0.873, 0.3514], ["Si", 0.3809, 0.6241, 0.3586], ["Si", 0.6141, 0.3725, 0.3518], ["Si", 0.8634, 0.1365, 0.3564], ["Si", 0.6324, 0.8801, 0.3584], ["Si", 0.8697, 0.6333, 0.3671], ["Si", 0.9969, 0.2542, 0.3177], ["Si", 0.2502, 0.9991, 0.3165], ["Si", 0.9902, 0.741, 0.3178], ["Si", 0.2524, 0.4969, 0.3193], ["Si", 0.4886, 0.2439, 0.3166], ["Si", 0.7499, 0.0026, 0.3167], ["Si", 0.5045, 0.7516, 0.319], ["Si", 0.7534, 0.5039, 0.3203], ["Si", 0.125, 0.125, 0.2778], ["Si", 0.375, 0.375, 0.2778], ["Si", 0.125, 0.625, 0.2778], ["Si", 0.375, 0.875, 0.2778], ["Si", 0.625, 0.125, 0.2778], ["Si", 0.875, 0.375, 0.2778], ["Si", 0.625, 0.625, 0.2778], ["Si", 0.875, 0.875, 0.2778], ["Si", 0.0, 0.0, 0.2381], ["Si", 0.25, 0.25, 0.2381], ["Si", 0.0, 0.5, 0.2381], ["Si", 0.25, 0.75, 0.2381], ["Si", 0.5, 0.0, 0.2381], ["Si", 0.75, 0.25, 0.2381], ["Si", 0.5, 0.5, 0.2381], ["Si", 0.75, 0.75, 0.2381], ["Si", 0.125, 0.375, 0.1985], ["Si", 0.375, 0.125, 0.1985], ["Si", 0.125, 0.875, 0.1985], ["Si", 0.375, 0.625, 0.1985], ["Si", 0.625, 0.375, 0.1985], ["Si", 0.875, 0.125, 0.1985], ["Si", 0.625, 0.875, 0.1985], ["Si", 0.875, 0.625, 0.1985], ["Si", 0.0, 0.25, 0.1588], ["Si", 0.25, 0.0, 0.1588], ["Si", 0.0, 0.75, 0.1588], ["Si", 0.25, 0.5, 0.1588], ["Si", 0.5, 0.25, 0.1588], ["Si", 0.75, 0.0, 0.1588], ["Si", 0.5, 0.75, 0.1588], ["Si", 0.75, 0.5, 0.1588], ["Si", 0.125, 0.125, 0.1191], ["Si", 0.375, 0.375, 0.1191], ["Si", 0.125, 0.625, 0.1191], ["Si", 0.375, 0.875, 0.1191], ["Si", 0.625, 0.125, 0.1191], ["Si", 0.875, 0.375, 0.1191], ["Si", 0.625, 0.625, 0.1191], ["Si", 0.875, 0.875, 0.1191], ["Si", 0.9928, 0.0023, 0.0818], ["Si", 0.2543, 0.2524, 0.0785], ["Si", 0.9992, 0.5025, 0.0814], ["Si", 0.2517, 0.7544, 0.0785], ["Si", 0.4945, 0.0018, 0.0766], ["Si", 0.7455, 0.2528, 0.0814], ["Si", 0.4992, 0.503, 0.0762], ["Si", 0.7485, 0.7504, 0.0773], ["Si", 0.1315, 0.3895, 0.0422], ["Si", 0.3706, 0.1308, 0.0341], ["Si", 0.1172, 0.8838, 0.0428], ["Si", 0.3777, 0.6373, 0.0355], ["Si", 0.63, 0.3706, 0.0384], ["Si", 0.8665, 0.1257, 0.0433], ["Si", 0.6245, 0.8782, 0.0367], ["Si", 0.8761, 0.6175, 0.0396], ["Si", 0.9982, 0.2574, 0.0109], ["Si", 0.1924, 0.0436, 0.0023], ["Si", 0.0135, 0.7382, 0.0036], ["Si", 0.2222, 0.5379, 0.9987], ["Si", 0.525, 0.2359, 0.9954], ["Si", 0.7298, 0.0278, 0.9987], ["Si", 0.5076, 0.7588, 0.992], ["Si", 0.7934, 0.4545, 0.0003], ["O", 0.5782, 0.3521, 0.5618], ["B", 0.516, 0.4819, 0.8623], ["O", 0.8412, 0.8658, 0.5108], ["O", 0.7394, 0.9403, 0.7562], ["O", 0.7279, 0.0045, 0.5945], ["O", 0.9885, 0.3869, 0.7765], ["B", 0.5665, 0.2672, 0.8394], ["O", 0.2885, 0.6756, 0.5387], ["B", 0.1665, 0.1922, 0.8045], ["O", 0.7468, 0.3233, 0.4328], ["O", 0.1705, 0.2874, 0.6456], ["Al", 0.5065, 0.2546, 0.7535], ["Al", 0.5222, 0.0204, 0.8472], ["B", 0.3891, 0.0222, 0.776], ["O", 0.2426, 0.8785, 0.8973], ["Al", 0.3936, 0.9311, 0.9217], ["B", 0.4663, 0.999, 0.572], ["Al", 0.124, 0.7111, 0.5363], ["B", 0.9402, 0.8751, 0.5321], ["B", 0.291, 0.7756, 0.6686], ["O", 0.6523, 0.9439, 0.6577], ["O", 0.0388, 0.6803, 0.5805], ["Al", 0.6542, 0.4466, 0.4499], ["O", 0.951, 0.1057, 0.7551], ["O", 0.1388, 0.6389, 0.4084], ["O", 0.369, 0.8146, 0.6924], ["O", 0.9678, 0.3206, 0.5889], ["Al", 0.9977, 0.2494, 0.7458], ["O", 0.7852, 0.467, 0.7933], ["B", 0.3996, 0.6094, 0.8712], ["Al", 0.1114, 0.2693, 0.8799], ["O", 0.4331, 0.5043, 0.8959], ["B", 0.0009, 0.4932, 0.8804], ["B", 0.2532, 0.797, 0.8664], ["O", 0.0877, 0.5031, 0.6421], ["O", 0.6273, 0.1289, 0.9837], ["O", 0.5835, 0.3848, 0.8577], ["Al", 0.8825, 0.983, 0.7775], ["O", 0.6317, 0.2305, 0.7227], ["O", 0.7031, 0.642, 0.9077], ["O", 0.0964, 0.5846, 0.5061], ["O", 0.6866, 0.4584, 0.4989], ["O", 0.3989, 0.0476, 0.8136], ["O", 0.1141, 0.6255, 0.7758], ["O", 0.973, 0.9516, 0.918], ["O", 0.287, 0.2886, 0.9018], ["B", 0.6336, 0.9876, 0.6211], ["O", 0.3079, 0.6854, 0.8768], ["B", 0.8499, 0.0095, 0.5861], ["O", 0.3272, 0.247, 0.5023], ["O", 0.3828, 0.1315, 0.7477], ["Al", 0.9892, 0.7226, 0.7618], ["O", 0.591, 0.2147, 0.5024], ["O", 0.8296, 0.314, 0.7427], ["O", 0.5663, 0.1688, 0.8622], ["O", 0.1564, 0.2976, 0.8272], ["B", 0.2611, 0.164, 0.735], ["O", 0.6221, 0.9913, 0.5044], ["O", 0.7441, 0.5054, 0.9588], ["O", 0.2334, 0.2662, 0.4401], ["O", 0.3261, 0.6895, 0.76], ["O", 0.2135, 0.7388, 0.6439], ["O", 0.1438, 0.0792, 0.8168], ["B", 0.1064, 0.4983, 0.4778], ["O", 0.4161, 0.8068, 0.4801], ["O", 0.2742, 0.4798, 0.9595], ["O", 0.7825, 0.7925, 0.685], ["O", 0.4628, 0.9615, 0.4349], ["Al", 0.3709, 0.3936, 0.9316], ["O", 0.6478, 0.5689, 0.4141], ["B", 0.5262, 0.4673, 0.5555], ["Al", 0.1528, 0.4155, 0.6795], ["O", 0.0157, 0.8759, 0.777], ["B", 0.7952, 0.6018, 0.8828], ["Al", 0.2656, 0.5067, 0.5332], ["O", 0.8784, 0.0189, 0.8287], ["O", 0.3711, 0.093, 0.9252], ["O", 0.1175, 0.6415, 0.9871], ["O", 0.92, 0.1091, 0.5841], ["O", 0.4093, 0.3704, 0.7377], ["O", 0.0416, 0.5247, 0.8438], ["B", 0.3913, 0.8648, 0.4467], ["B", 0.2378, 0.6135, 0.7709], ["O", 0.5964, 0.7471, 0.5294], ["O", 0.506, 0.9282, 0.7582], ["O", 0.2031, 0.9645, 0.963], ["O", 0.6173, 0.1277, 0.4086], ["Al", 0.1285, 0.9741, 0.9187], ["O", 0.1655, 0.123, 0.8999], ["O", 0.2653, 0.4844, 0.7789], ["O", 0.407, 0.9, 0.5596], ["Al", 0.1105, 0.456, 0.8048], ["O", 0.551, 0.2695, 0.8003], ["B", 0.8586, 0.397, 0.7723], ["B", 0.632, 0.9423, 0.7771], ["B", 0.6833, 0.6063, 0.9454], ["O", 0.8668, 0.9829, 0.6699], ["O", 0.0578, 0.8493, 0.5238], ["O", 0.9783, 0.7146, 0.7103], ["Al", 0.7001, 0.3252, 0.5243], ["O", 0.2832, 0.9414, 0.7633], ["Al", 0.0834, 0.6549, 0.6296], ["B", 0.2623, 0.3074, 0.4755], ["O", 0.486, 0.9145, 0.8822], ["O", 0.0246, 0.1218, 0.6665], ["O", 0.4348, 0.8466, 0.9627], ["O", 0.4785, 0.3161, 0.959], ["O", 0.6317, 0.9629, 0.8149], ["Al", 0.1586, 0.929, 0.7987], ["O", 0.7094, 0.7991, 0.4474], ["O", 0.7675, 0.6134, 0.8441], ["O", 0.9025, 0.5557, 0.8967], ["B", 0.8099, 0.586, 0.8083], ["O", 0.7533, 0.6867, 0.5761], ["Al", 0.4217, 0.776, 0.5284], ["B", 0.7515, 0.2412, 0.7175], ["B", 0.7643, 0.9116, 0.6731], ["B", 0.9207, 0.1066, 0.8486], ["O", 0.4914, 0.4241, 0.4362], ["Al", 0.4561, 0.275, 0.5299], ["O", 0.5156, 0.0053, 0.6087], ["O", 0.2151, 0.4272, 0.4869], ["O", 0.9395, 0.8067, 0.9685], ["O", 0.293, 0.8284, 0.4245], ["O", 0.1804, 0.2171, 0.7634], ["O", 0.9397, 0.7256, 0.643], ["O", 0.095, 0.0981, 0.4089], ["O", 0.2233, 0.1523, 0.6983], ["B", 0.9012, 0.2315, 0.5722], ["B", 0.9046, 0.103, 0.676], ["O", 0.0554, 0.4015, 0.9004], ["B", 0.905, 0.9118, 0.9487], ["O", 0.8623, 0.6669, 0.7843], ["O", 0.2004, 0.4407, 0.5727], ["O", 0.0936, 0.157, 0.9894], ["O", 0.9114, 0.8966, 0.5756], ["O", 0.2046, 0.8174, 0.8314], ["B", 0.2857, 0.164, 0.9104], ["Al", 0.6903, 0.85, 0.4947], ["O", 0.0317, 0.4763, 0.4473], ["B", 0.1164, 0.2058, 0.6769], ["O", 0.4825, 0.5868, 0.8414], ["O", 0.8025, 0.976, 0.9603], ["O", 0.6002, 0.6651, 0.9689], ["O", 0.9617, 0.1993, 0.866], ["B", 0.8993, 0.7455, 0.6824], ["Al", 0.3841, 0.8277, 0.7444], ["Al", 0.105, 0.3735, 0.6055], ["O", 0.0606, 0.3068, 0.7029], ["O", 0.8193, 0.1893, 0.6877], ["O", 0.5659, 0.5755, 0.57], ["O", 0.8206, 0.2496, 0.5431], ["Al", 0.8885, 0.743, 0.5932], ["O", 0.899, 0.3504, 0.9884], ["O", 0.2504, 0.4904, 0.7099], ["B", 0.5735, 0.0945, 0.5156], ["B", 0.3144, 0.4428, 0.7408], ["B", 0.6446, 0.6688, 0.5582], ["O", 0.8972, 0.9067, 0.4115], ["O", 0.4837, 0.1046, 0.5469], ["O", 0.4205, 0.4489, 0.5337]]}, "structure_after_r2scan": {"lattice_angstrom": [[10.88, 0.0, 0.0], [0.0, 10.88, 0.0], [0.0, 0.0, 34.264]], "sites_fractional": [["Si", 0.995, 0.0021, 0.3877], ["Si", 0.2001, 0.2036, 0.3978], ["Si", 0.0445, 0.5251, 0.4003], ["Si", 0.2331, 0.7438, 0.3915], ["Si", 0.5202, 0.0199, 0.3951], ["Si", 0.71, 0.2394, 0.3997], ["Si", 0.5108, 0.5058, 0.3936], ["Si", 0.7896, 0.8018, 0.4028], ["Si", 0.1251, 0.371, 0.359], ["Si", 0.3655, 0.1208, 0.3598], ["Si", 0.1199, 0.8734, 0.3516], ["Si", 0.3776, 0.6297, 0.3572], ["Si", 0.6167, 0.3718, 0.3536], ["Si", 0.8637, 0.14, 0.3585], ["Si", 0.6362, 0.8796, 0.3587], ["Si", 0.8769, 0.6296, 0.3665], ["Si", 0.9966, 0.2542, 0.3179], ["Si", 0.2512, 0.9988, 0.3163], ["Si", 0.9927, 0.7413, 0.3175], ["Si", 0.2528, 0.4976, 0.3184], ["Si", 0.4912, 0.2433, 0.3171], ["Si", 0.7512, 0.0057, 0.3172], ["Si", 0.5063, 0.7541, 0.3184], ["Si", 0.7547, 0.5031, 0.3202], ["Si", 0.125, 0.125, 0.2778], ["Si", 0.375, 0.375, 0.2778], ["Si", 0.125, 0.625, 0.2778], ["Si", 0.375, 0.875, 0.2778], ["Si", 0.625, 0.125, 0.2778], ["Si", 0.875, 0.375, 0.2778], ["Si", 0.625, 0.625, 0.2778], ["Si", 0.875, 0.875, 0.2778], ["Si", 0.0, 0.0, 0.2381], ["Si", 0.25, 0.25, 0.2381], ["Si", 0.0, 0.5, 0.2381], ["Si", 0.25, 0.75, 0.2381], ["Si", 0.5, 0.0, 0.2381], ["Si", 0.75, 0.25, 0.2381], ["Si", 0.5, 0.5, 0.2381], ["Si", 0.75, 0.75, 0.2381], ["Si", 0.125, 0.375, 0.1985], ["Si", 0.375, 0.125, 0.1985], ["Si", 0.125, 0.875, 0.1985], ["Si", 0.375, 0.625, 0.1985], ["Si", 0.625, 0.375, 0.1985], ["Si", 0.875, 0.125, 0.1985], ["Si", 0.625, 0.875, 0.1985], ["Si", 0.875, 0.625, 0.1985], ["Si", 0.0, 0.25, 0.1588], ["Si", 0.25, 0.0, 0.1588], ["Si", 0.0, 0.75, 0.1588], ["Si", 0.25, 0.5, 0.1588], ["Si", 0.5, 0.25, 0.1588], ["Si", 0.75, 0.0, 0.1588], ["Si", 0.5, 0.75, 0.1588], ["Si", 0.75, 0.5, 0.1588], ["Si", 0.125, 0.125, 0.1191], ["Si", 0.375, 0.375, 0.1191], ["Si", 0.125, 0.625, 0.1191], ["Si", 0.375, 0.875, 0.1191], ["Si", 0.625, 0.125, 0.1191], ["Si", 0.875, 0.375, 0.1191], ["Si", 0.625, 0.625, 0.1191], ["Si", 0.875, 0.875, 0.1191], ["Si", 0.9959, 0.9986, 0.0818], ["Si", 0.2558, 0.2506, 0.0787], ["Si", 0.0013, 0.5002, 0.0814], ["Si", 0.2549, 0.7519, 0.0779], ["Si", 0.4969, 0.9982, 0.0767], ["Si", 0.7473, 0.2508, 0.0813], ["Si", 0.5015, 0.5007, 0.0763], ["Si", 0.7505, 0.7477, 0.0777], ["Si", 0.133, 0.3858, 0.0424], ["Si", 0.3715, 0.1259, 0.0347], ["Si", 0.119, 0.8796, 0.042], ["Si", 0.3817, 0.6322, 0.0344], ["Si", 0.6318, 0.3688, 0.0378], ["Si", 0.8694, 0.1222, 0.0437], ["Si", 0.628, 0.874, 0.0366], ["Si", 0.877, 0.6144, 0.0396], ["Si", 0.0009, 0.2527, 0.0114], ["Si", 0.1952, 0.0388, 0.0018], ["Si", 0.0158, 0.7324, 0.0039], ["Si", 0.2236, 0.5321, 0.999], ["Si", 0.5275, 0.2281, 0.9971], ["Si", 0.7343, 0.0239, 0.9997], ["Si", 0.5154, 0.7519, 0.9919], ["Si", 0.7975, 0.4505, 0.0004], ["O", 0.6144, 0.3122, 0.5478], ["B", 0.4966, 0.4364, 0.8599], ["O", 0.8722, 0.8431, 0.5059], ["O", 0.7424, 0.9253, 0.7535], ["O", 0.7535, 0.9452, 0.598], ["O", 0.9945, 0.3632, 0.7746], ["B", 0.5753, 0.2222, 0.8349], ["O", 0.3119, 0.6503, 0.5348], ["B", 0.1726, 0.1649, 0.8015], ["O", 0.7291, 0.3144, 0.4435], ["O", 0.1764, 0.2648, 0.6406], ["Al", 0.5146, 0.2347, 0.7501], ["Al", 0.532, 0.9755, 0.844], ["B", 0.3997, 0.9967, 0.7725], ["O", 0.2429, 0.854, 0.8975], ["Al", 0.396, 0.9122, 0.9204], ["B", 0.4912, 0.9758, 0.568], ["Al", 0.149, 0.694, 0.5309], ["B", 0.9721, 0.8615, 0.5263], ["B", 0.3001, 0.7492, 0.666], ["O", 0.6604, 0.9524, 0.6596], ["O", 0.0599, 0.67, 0.5757], ["Al", 0.6305, 0.4531, 0.4488], ["O", 0.9503, 0.0931, 0.7502], ["O", 0.1424, 0.6371, 0.4101], ["O", 0.3757, 0.7922, 0.6897], ["O", 0.9947, 0.2891, 0.5751], ["Al", 0.0055, 0.233, 0.7412], ["O", 0.7917, 0.4525, 0.7873], ["B", 0.3969, 0.578, 0.8685], ["Al", 0.1155, 0.2501, 0.8798], ["O", 0.4318, 0.4785, 0.8951], ["B", 0.0103, 0.4857, 0.8744], ["B", 0.2591, 0.7765, 0.8659], ["O", 0.0912, 0.4789, 0.636], ["O", 0.6301, 0.1226, 0.9842], ["O", 0.5532, 0.3319, 0.857], ["Al", 0.8844, 0.9724, 0.7745], ["O", 0.6379, 0.2272, 0.7172], ["O", 0.7146, 0.6326, 0.9053], ["O", 0.0953, 0.5825, 0.5001], ["O", 0.6623, 0.4486, 0.499], ["O", 0.4134, 0.0212, 0.81], ["O", 0.1349, 0.6555, 0.7635], ["O", 0.9756, 0.9422, 0.9174], ["O", 0.2832, 0.2725, 0.9024], ["B", 0.65, 0.9711, 0.6205], ["O", 0.316, 0.6641, 0.875], ["B", 0.8558, 0.9874, 0.5795], ["O", 0.3311, 0.2344, 0.5033], ["O", 0.3894, 0.1105, 0.7448], ["Al", 0.9892, 0.715, 0.757], ["O", 0.5915, 0.1759, 0.4913], ["O", 0.8399, 0.3045, 0.7362], ["O", 0.596, 0.1201, 0.8549], ["O", 0.1656, 0.2697, 0.8252], ["B", 0.2688, 0.1428, 0.7319], ["O", 0.6512, 0.9655, 0.5052], ["O", 0.7531, 0.5018, 0.9579], ["O", 0.2397, 0.2559, 0.4406], ["O", 0.3552, 0.6582, 0.7581], ["O", 0.2239, 0.7079, 0.6419], ["O", 0.1487, 0.053, 0.8132], ["B", 0.116, 0.4893, 0.4757], ["O", 0.4315, 0.7951, 0.4787], ["O", 0.271, 0.4702, 0.9591], ["O", 0.7813, 0.7765, 0.6749], ["O", 0.4682, 0.9572, 0.4357], ["Al", 0.3663, 0.3771, 0.9336], ["O", 0.6387, 0.5671, 0.4132], ["B", 0.585, 0.4388, 0.5361], ["Al", 0.162, 0.3959, 0.6733], ["O", 0.0136, 0.8662, 0.775], ["B", 0.8025, 0.5904, 0.8798], ["Al", 0.3038, 0.4807, 0.5321], ["O", 0.8693, 0.0174, 0.8246], ["O", 0.3816, 0.0756, 0.9181], ["O", 0.1205, 0.6371, 0.9868], ["O", 0.8865, 0.1021, 0.5727], ["O", 0.41, 0.3525, 0.7422], ["O", 0.0534, 0.5142, 0.8372], ["B", 0.3988, 0.8576, 0.4466], ["B", 0.2456, 0.607, 0.7653], ["O", 0.621, 0.7202, 0.5241], ["O", 0.512, 0.9084, 0.7534], ["O", 0.2124, 0.9646, 0.9612], ["O", 0.6172, 0.1257, 0.4105], ["Al", 0.1321, 0.9567, 0.9181], ["O", 0.1714, 0.1017, 0.8959], ["O", 0.247, 0.4727, 0.7732], ["O", 0.4431, 0.8665, 0.5602], ["Al", 0.12, 0.4177, 0.8045], ["O", 0.5748, 0.2329, 0.7955], ["B", 0.866, 0.3809, 0.7677], ["B", 0.6359, 0.9084, 0.7741], ["B", 0.6932, 0.6023, 0.9439], ["O", 0.8771, 0.9652, 0.6759], ["O", 0.0909, 0.8391, 0.5204], ["O", 0.9665, 0.702, 0.7063], ["Al", 0.7179, 0.2866, 0.5011], ["O", 0.2907, 0.9154, 0.7607], ["Al", 0.0932, 0.6319, 0.624], ["B", 0.2684, 0.2962, 0.4759], ["O", 0.4803, 0.8806, 0.8796], ["O", 0.0308, 0.1042, 0.6639], ["O", 0.439, 0.8377, 0.9625], ["O", 0.4763, 0.3007, 0.9592], ["O", 0.6306, 0.8957, 0.8121], ["Al", 0.1635, 0.9017, 0.7958], ["O", 0.7248, 0.7812, 0.4448], ["O", 0.7676, 0.5842, 0.8412], ["O", 0.9167, 0.5537, 0.8911], ["B", 0.8163, 0.5682, 0.8054], ["O", 0.7808, 0.6698, 0.5696], ["Al", 0.4478, 0.7504, 0.5252], ["B", 0.7578, 0.2318, 0.7117], ["B", 0.7695, 0.9016, 0.6723], ["B", 0.916, 0.0975, 0.8466], ["O", 0.4754, 0.4277, 0.4341], ["Al", 0.4753, 0.2513, 0.5243], ["O", 0.5422, 0.0028, 0.6038], ["O", 0.2239, 0.4183, 0.4875], ["O", 0.9418, 0.7991, 0.968], ["O", 0.2957, 0.8242, 0.4264], ["O", 0.1863, 0.1932, 0.7605], ["O", 0.9506, 0.7072, 0.6376], ["O", 0.0974, 0.0961, 0.4093], ["O", 0.2317, 0.135, 0.695], ["B", 0.9122, 0.2179, 0.556], ["B", 0.9118, 0.0868, 0.6754], ["O", 0.061, 0.3908, 0.8937], ["B", 0.9077, 0.9052, 0.949], ["O", 0.8738, 0.6519, 0.7838], ["O", 0.2275, 0.4252, 0.5717], ["O", 0.0961, 0.1523, 0.9889], ["O", 0.9385, 0.8896, 0.5697], ["O", 0.2114, 0.7984, 0.8306], ["B", 0.2907, 0.1449, 0.9069], ["Al", 0.7177, 0.8269, 0.4921], ["O", 0.0453, 0.458, 0.4448], ["B", 0.1254, 0.1873, 0.6729], ["O", 0.4641, 0.5364, 0.8365], ["O", 0.8084, 0.9728, 0.9611], ["O", 0.6106, 0.6651, 0.9663], ["O", 0.965, 0.1847, 0.8647], ["B", 0.8992, 0.7296, 0.6754], ["Al", 0.393, 0.8028, 0.7416], ["Al", 0.1188, 0.3505, 0.5982], ["O", 0.0718, 0.2908, 0.6991], ["O", 0.8255, 0.1775, 0.6825], ["O", 0.6086, 0.5384, 0.5621], ["O", 0.855, 0.2465, 0.5223], ["Al", 0.9094, 0.7349, 0.587], ["O", 0.9023, 0.3458, 0.9883], ["O", 0.2642, 0.4637, 0.7042], ["B", 0.5829, 0.0632, 0.5094], ["B", 0.3145, 0.4238, 0.7383], ["B", 0.6734, 0.6405, 0.5523], ["O", 0.9022, 0.9052, 0.4115], ["O", 0.4925, 0.0742, 0.5401], ["O", 0.4527, 0.4241, 0.5259]]}, "definitions": "The barrier for holes is the channel's valence edge less the insulator's, and that for electrons is the insulator's conduction edge less the channel's. By our own rule, the glass's valence edge passes over one filled level for every 20 anions, which in oxides usually puts it 0.2 to 0.7 eV under the highest, and with nitrogen can put it further. Its conduction edge passes over up to as many empty levels that are spread over fewer than ten atoms.", "run_times": ["r²SCAN and HSE06 on the channel's crystal in our DFT code (8 atoms): 26 s on 16 vCPUs (Intel Xeon).", "melt, quench and vibrations of the glass with PET-MAD, 6 runs (125 atoms): 2,730 to 4,845 s each on 4 vCPUs (AMD EPYC).", "r²SCAN relaxation of the glass in our DFT code, 6 runs (125 atoms): 120 to 436 s each on 16 vCPUs (AMD EPYC, Intel Xeon).", "levels of the glass in our DFT code, once with HSE06 and twice with dielectric-dependent PBE0, 6 runs (125 atoms): 251 to 324 s each on 16 vCPUs (AMD EPYC, Intel Xeon).", "melt and quench of the insulator on the channel with PET-MAD, 10 runs (249 atoms): 759 to 1,491 s each on 16 vCPUs (AMD EPYC, Intel Xeon).", "r²SCAN relaxation of the stack in our DFT code, 10 runs (249 atoms): 103 to 254 s each on 16 vCPUs (AMD EPYC, Intel Xeon)."]}